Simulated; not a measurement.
{"formula": "Sc2OsZn", "space_group": "P4/mmm", "property": "orbital make-up of the electronic states", "method": {"name": "r²SCAN, with Löwdin's projections of the states", "program": "our DFT code", "known_error": "In our tests on 61 crystals, our DFT code and VASP agreed within 0.05 eV on a centre and 1 point on a share nine times in ten, but another choice of orbitals often changes a share by 10 to 60% of itself, and typically moves a centre by 0.1 eV, or by 0.3 for an early metal's d and 0.7 for a metal's p."}, "notes": ["Our DFT code projects the states on free atoms' orbitals, made orthogonal by Löwdin's method, and our own script averages over energy, so counts and shares are approximate.", "A shell's centre is the mean energy of the middle 80% of its filled states, over all its element's atoms, and its marks are the means around their 10% and 90% points. Its count includes its share of the bonds, so a formally empty shell has one too.", "In our tests against measurement (in arXiv:1505.05245 and arXiv:2007.11150), r²SCAN put the d states of Zn and Cd 1.6 to 3.2 eV too high.", "Energies are from the Fermi level, and states are counted down to −12 eV, or −17 for Sc 3d and Zn 3d. A shell may have gaps between its marks, so its centre is a mean and needn't be a level. Weight in a distant band can pull a mark far out, and the centre too.", "Densities of states are of both spins, and are converged to about 5%, except beside narrow peaks and in dips. Those at the Fermi level are averaged over about 0.1 eV, so beside a steep edge they take in its tail.", "The rest of the states lies in shells that aren't named, such as most elements' outer s, or in no orbital, as between the atoms. Most metals' empty p shells aren't projected on, so their neighbours' counts and shares take in part of that weight.", "The d shell of Sc is wide enough to take in part of the neighbours' states, so its weight in the filled states and at the Fermi level can be too high.", "These states are calculated without spin–orbit coupling, which would split Os 5d."], "caution": "The crystal's structure or ground state is in some doubt; see the notes after the results.", "structure": {"cell": {"a": 3.272, "c": 6.563}, "sites": [["Sc", "2g", 0, 0, 0.2315], ["Os", "1c", 0.5, 0.5, 0], ["Zn", "1d", 0.5, 0.5, 0.5]], "relaxed_in": "r²SCAN", "starting_structure": "a calculated one from the Open Quantum Materials Database"}, "values": {"filled_shells": {"Sc 3d": {"electrons_per_atom": 2.0, "centre_eV": -1.92, "lower_mark_eV": -4.1, "upper_mark_eV": -0.3}, "Os 5d": {"electrons_per_atom": 7.2, "centre_eV": -2.08, "lower_mark_eV": -3.4, "upper_mark_eV": -1.0}, "Zn 3d": {"electrons_per_atom": 9.9, "centre_eV": -7.23, "lower_mark_eV": -7.4, "upper_mark_eV": -7.1}}, "states_at_the_fermi_level_per_eV_per_atom": 0.51, "mean_states_per_eV_per_atom_in_ranges_from_the_fermi_level": {"−1.5 to 0 eV": 0.78, "−0.3 to 0 eV": 0.62, "0 to 0.3 eV": 0.45, "0 to 1.5 eV": 0.38}, "shares_at_the_fermi_level_percent": {"Sc 3d": 51, "Os 5d": 11, "Zn 3d": 1, "the rest": 38}, "states_at_the_fermi_level_per_eV_per_atom_of_its_element": {"Sc 3d": 0.52, "Os 5d": 0.22, "Zn 3d": 0.013}}, "ground_state": {"method": "r²SCAN", "program": "our DFT code", "energy_above_hull_meV_per_atom": 0, "magnetic_order": "none"}, "notes_on_the_results": {"notes": ["Within 1.5 eV of the Fermi level the density of states, per eV and atom and averaged over about 0.1 eV, is highest (1.28) at the lower end of that range. Within 1.5 eV of the Fermi level it is lowest (0.29) at +0.70 eV.", "The remaining notes are on the crystal's structure and ground state.", "Learned potentials relaxed some other structures of this formula and put them higher, and DFT didn't calculate them, so one may still be lower."]}, "run_times": {"this_property": ["Our DFT code, r²SCAN single point with density of states (4 atoms, 726 k-points, 4,000-point k-mesh for the density of states): 19 s on 4 vCPUs (Intel Xeon)."]}}